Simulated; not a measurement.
{"material": "amorphous Al₆₇Hf₃₃ oxide", "family": "amorphous high-κ oxides", "design": {"base": "Al", "second": "Hf", "second_percent": 33, "third": null, "third_percent": 0, "fourth": null, "fourth_percent": 0, "nitrogen": 0}, "nominal_atomic_percent": {"Al": 25.14, "Hf": 12.38, "O": 62.48}, "method": "One cell of this glass, which learned potentials quenched from the melt and DFT then relaxed. One cell's values scatter about the glass's. Springs kept the hot anions from pairing. So fast a quench leaves more disorder than a real glass has, and the composition may really crystallise or unmix. VASP then calculated the cells in r²SCAN+rVV10 at one k-point, without spin. A cell counts as relaxed if no force is over 0.15 eV/Å. A learned potential proposes how the ions follow a strain or a field, and directions in which it slides are pinned. That can leave one cell's modulus a fifth too high. The moduli are Voigt's averages, an upper bound. Neighbours are counted within 1.32 times the cation's usual distance to its three nearest anions, and their means are over the cations. The mean bond length averages each kind of bond's median. The formation energy is from the elements' crystals and molecules, whose runs had their own cutoff and k-meshes, with no correction. The electrons' responses are plain r²SCAN's. The spectrum is of independent electrons on a finer mesh, with the empty bands raised by HSE06's shift. Tauc's line is fitted where α is 30,000 to 200,000 per cm, and no gap is given where it ends well below the cells' lowest transitions. The index is at 633 nm, from ε∞ in a finite field, with that spectrum's dispersion.", "check_against_measurements": {"summary": "Against measurements on dense films and bulk glasses of oxides and oxynitrides, this method's mean error, and its root-mean-square error in a change, were: density 1% low and 5% (45 cases); Young's modulus 18% low and 21% (29 cases); index 1% high and 3% (34 cases); dielectric constant κ 3% low and 37% (76 cases); Tauc gap 13% low and 23% (31 cases, and 1 with no value). Over amorphous materials of all sorts, they were 1% high and 2% for 50 bond lengths, and 1% high and 13% for 53 coordination numbers. No formation energy or thermal conductivity was compared.", "properties": {"density": {"bar": "met", "least_change_taken_as_resolved": "12%"}, "Young's modulus": {"bar": "missed, with an error in a change of 21% (23% among films), against a bar of 11% and 64% for predicting no change", "least_change_taken_as_resolved": "26%"}, "refractive index": {"bar": "missed, with an error in a change of 4.1% among films, against a bar of 3.5% and 19% for predicting no change", "least_change_taken_as_resolved": "7%"}, "dielectric constant κ": {"bar": "missed, with an error in a change of 37% (45% among films), against a bar of 15% and 90% for predicting no change", "least_change_taken_as_resolved": "57%"}, "Tauc gap": {"bar": "missed, with an error in a change of 23%, against a bar of 9% and 39% for predicting no change", "least_change_taken_as_resolved": "26%"}, "mean bond length": {"bar": "missed, with an error in a change of 2.7% among films, against a bar of 2% and 22% for predicting no change", "least_change_taken_as_resolved": "4%"}, "mean coordination number": {"bar": "missed, with an error in a change of 13% (15% among films), against a bar of 10% and 69% for predicting no change", "least_change_taken_as_resolved": "17%"}}}, "atoms_in_the_cell": {"Al": 26, "Hf": 13, "O": 65}, "density_g_per_cm3": 5.627, "youngs_modulus_gpa": 152.811, "mean_coordination": 5.179, "mean_bond_length_angstrom": 1.94, "formation_energy_ev_per_atom": -3.389, "static_dielectric_constant": 12.288, "refractive_index": 1.833, "tauc_gap_ev": 5.799, "bulk_modulus_gpa": 135.634, "shear_modulus_gpa": 58.226, "electronic_dielectric_constant": 3.289, "hse06_gap_between_levels_at_gamma_ev": 5.497, "failures": [], "structure_from_the_learned_potential": {"cubic_cell_side_angstrom": 10.643, "positions_angstrom": {"Al": [[9.897, 0.228, 1.79], [3.92, 3.582, 10.495], [4.816, 0.48, 5.303], [5.227, 4.898, 2.453], [8.565, 8.562, 10.49], [3.428, 6.268, 0.592], [6.973, 2.218, 6.924], [9.427, 6.862, 8.229], [0.158, 1.311, 9.722], [2.143, 1.554, 1.433], [4.19, 4.925, 5.184], [7.117, 7.486, 3.364], [9.967, 6.373, 1.042], [6.239, 2.674, 4.236], [4.103, 0.661, 9.57], [8.97, 4.36, 6.556], [6.127, 10.542, 2.376], [8.789, 9.574, 3.761], [0.912, 7.905, 6.512], [6.888, 6.59, 0.559], [10.006, 6.282, 4.137], [0.572, 2.723, 7.274], [3.282, 9.232, 1.842], [6.774, 2.765, 1.033], [8.04, 7.179, 5.925], [8.797, 3.889, 2.536]], "Hf": [[4.826, 8.536, 9.905], [9.46, 1.623, 4.838], [9.384, 10.241, 7.331], [2.103, 6.667, 3.346], [3.615, 3.069, 7.208], [1.007, 5.126, 9.086], [1.325, 3.258, 4.098], [1.516, 9.988, 4.219], [8.725, 3.698, 9.631], [5.957, 5.536, 8.457], [4.602, 7.856, 6.176], [2.339, 10.465, 7.403], [7.464, 0.545, 9.83]], "O": [[10.436, 3.548, 5.906], [7.59, 6.579, 7.598], [9.489, 8.028, 6.829], [6.855, 2.56, 9.866], [10.273, 4.948, 10.615], [7.722, 2.654, 5.314], [9.725, 7.36, 9.886], [2.419, 0.056, 2.253], [2.999, 3.639, 5.269], [3.625, 6.516, 4.892], [7.098, 3.322, 2.804], [9.126, 1.637, 9.602], [3.207, 9.809, 9.231], [5.375, 2.129, 6.005], [4.944, 4.929, 6.743], [4.612, 3.823, 8.911], [3.308, 1.859, 0.029], [2.821, 8.564, 3.392], [2.651, 4.918, 10.412], [4.998, 7.412, 8.122], [0.7, 9.744, 6.212], [6.342, 6.274, 2.274], [3.188, 7.996, 0.533], [5.322, 9.627, 5.995], [0.906, 6.838, 1.771], [9.328, 5.539, 2.635], [3.643, 5.738, 2.253], [0.896, 5.205, 4.025], [5.173, 3.74, 1.108], [0.392, 2.973, 9.063], [5.047, 6.328, 10.438], [8.449, 9.51, 8.928], [5.584, 10.42, 9.662], [9.98, 3.036, 3.424], [7.114, 9.242, 3.066], [5.609, 0.988, 3.758], [6.761, 8.171, 10.368], [8.514, 3.336, 0.928], [2.707, 8.429, 6.722], [9.889, 1.49, 6.893], [6.676, 1.018, 1.175], [1.987, 4.179, 7.663], [1.951, 1.785, 6.904], [8.885, 5.658, 5.417], [0.725, 7.514, 4.765], [9.68, 5.016, 8.108], [0.788, 6.803, 7.934], [7.585, 3.758, 7.612], [4.914, 9.604, 1.489], [8.765, 10.321, 5.372], [0.503, 1.142, 0.811], [8.755, 7.734, 4.162], [8.775, 0.709, 3.086], [5.237, 4.18, 4.037], [10.49, 9.624, 2.975], [2.212, 2.968, 2.392], [8.428, 7.361, 1.276], [0.617, 0.027, 8.616], [3.988, 1.223, 7.959], [3.094, 0.146, 5.293], [8.846, 10.13, 0.619], [6.433, 7.251, 5.065], [7.349, 5.31, 10.015], [7.458, 0.763, 7.684], [0.791, 1.24, 4.345]]}}, "structure_relaxed_by_dft": {"cubic_cell_side_angstrom": 10.623, "positions_angstrom": {"Al": [[9.875, 0.238, 1.79], [3.902, 3.573, 10.472], [4.81, 0.479, 5.302], [5.226, 4.867, 2.452], [8.544, 8.539, 10.479], [3.423, 6.251, 0.602], [6.955, 2.213, 6.919], [9.408, 6.848, 8.212], [0.161, 1.311, 9.708], [2.137, 1.561, 1.433], [4.19, 4.925, 5.183], [7.13, 7.46, 3.327], [9.937, 6.356, 1.035], [6.225, 2.67, 4.231], [4.095, 0.659, 9.549], [8.955, 4.344, 6.528], [6.109, 10.521, 2.372], [8.763, 9.562, 3.751], [0.902, 7.897, 6.499], [6.863, 6.571, 0.556], [9.994, 6.281, 4.114], [0.581, 2.732, 7.263], [3.263, 9.219, 1.831], [6.751, 2.756, 1.018], [8.024, 7.164, 5.909], [8.777, 3.87, 2.52]], "Hf": [[4.808, 8.522, 9.889], [9.446, 1.628, 4.83], [9.356, 10.236, 7.322], [2.108, 6.652, 3.335], [3.605, 3.062, 7.191], [1.001, 5.121, 9.078], [1.33, 3.254, 4.095], [1.506, 9.958, 4.224], [8.715, 3.683, 9.602], [5.941, 5.526, 8.45], [4.605, 7.839, 6.161], [2.334, 10.445, 7.394], [7.449, 0.533, 9.818]], "O": [[10.428, 3.541, 5.881], [7.584, 6.558, 7.584], [9.472, 8.017, 6.815], [6.828, 2.546, 9.829], [10.247, 4.918, 10.602], [7.707, 2.668, 5.31], [9.694, 7.322, 9.885], [2.417, 0.067, 2.254], [2.992, 3.649, 5.261], [3.614, 6.509, 4.883], [7.074, 3.32, 2.79], [9.112, 1.626, 9.567], [3.195, 9.786, 9.222], [5.364, 2.128, 5.991], [4.951, 4.93, 6.732], [4.593, 3.81, 8.891], [3.283, 1.858, 0.016], [2.816, 8.55, 3.382], [2.647, 4.907, 10.395], [4.989, 7.394, 8.105], [0.69, 9.733, 6.209], [6.321, 6.252, 2.265], [3.171, 7.972, 0.536], [5.329, 9.611, 6.0], [0.89, 6.831, 1.77], [9.301, 5.521, 2.624], [3.644, 5.714, 2.257], [0.893, 5.205, 4.022], [5.159, 3.724, 1.096], [0.402, 2.971, 9.057], [5.037, 6.312, 10.42], [8.447, 9.481, 8.921], [5.573, 10.392, 9.623], [9.968, 3.031, 3.408], [7.093, 9.222, 3.06], [5.602, 0.985, 3.753], [6.748, 8.149, 10.338], [8.491, 3.304, 0.917], [2.703, 8.42, 6.693], [9.872, 1.506, 6.888], [6.656, 1.011, 1.165], [1.975, 4.176, 7.651], [1.95, 1.785, 6.881], [8.884, 5.653, 5.403], [0.73, 7.521, 4.748], [9.671, 5.0, 8.081], [0.783, 6.806, 7.924], [7.584, 3.745, 7.606], [4.898, 9.586, 1.474], [8.761, 10.305, 5.359], [0.494, 1.154, 0.822], [8.748, 7.728, 4.151], [8.749, 0.72, 3.082], [5.227, 4.168, 4.041], [10.467, 9.615, 2.971], [2.23, 2.976, 2.39], [8.394, 7.35, 1.297], [0.62, 0.028, 8.609], [3.982, 1.208, 7.934], [3.093, 0.14, 5.281], [8.823, 10.108, 0.63], [6.425, 7.225, 5.04], [7.334, 5.289, 10.004], [7.45, 0.752, 7.663], [0.798, 1.241, 4.351]]}}, "run_times": ["melt and quench on the learned potential PET-MAD-S 1.6 (with VASP's single points, to correct its pressure), 6 runs (96 to 104 atoms): 6,363 to 7,626 s each on 4 vCPUs (AMD EPYC).", "r²SCAN+rVV10 relaxation in VASP, 6 runs (96 to 104 atoms): 245 to 348 s each on 16 vCPUs (AMD EPYC, Intel Xeon).", "r²SCAN response to a field in VASP, 4 runs (96 to 104 atoms): 639 to 1,336 s each on 16 vCPUs (AMD EPYC, Intel Xeon).", "r²SCAN+rVV10 force constants in VASP, 4 runs (96 to 104 atoms): 453 to 756 s each on 16 vCPUs (AMD EPYC, Intel Xeon).", "r²SCAN+rVV10 elastic constants in VASP, 6 runs (96 to 104 atoms): 577 to 1,031 s each on 16 vCPUs (AMD EPYC, Intel Xeon).", "HSE06 levels in VASP, 4 runs (96 to 104 atoms): 126 to 203 s each on 16 vCPUs (AMD EPYC).", "r²SCAN optical spectrum in VASP, 4 runs (96 to 104 atoms): 306 to 598 s each on 16 vCPUs (AMD EPYC, Intel Xeon)."]}